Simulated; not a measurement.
{"formula": "Cu3NbTe4", "space_group": "P-43m", "property": "point defect", "of": {"defect": "W on Nb's site"}, "method": {"name": "r²SCAN+rVV10 supercell at one k-point, searched from several starting structures in PBEsol, corrected for its size, and set against HSE06's band edges", "program": "VASP 6.6.1, with our DFT code for the band edges and the permittivity, and pydefect 0.10.1 for the correction", "known_error": "Twenty donors' levels were 0.15 eV from measured ones on average, but the seven deeper than 0.1 eV were 0.4 off and the worst 1.4; formation energies were 0.5 eV off for Schottky and Frenkel pairs, nearly all in halides, and a like calculation of neutral oxygen vacancies was 0.8 eV off."}, "notes": ["Charges from +1 to −1 were calculated, in a supercell of 48 atoms whose images lie 10.2 Å apart. There, at one mean-value k-point, away from Γ, VASP relaxed eleven defect structures with PBEsol, and then, with r²SCAN+rVV10, the best at each charge that the defect held. A relaxation stops, often at its first step in the second functional, once it is predicted to gain under 4 meV more in the first or 8 meV in the second, and that gain is counted. One that runs out of steps may have up to 50 meV left. The size correction (after Kumagai and Oba) uses a static permittivity of 9.8.", "Spin–orbit coupling is left out, though it is strong in the 5d shell of W, so any level or spin that involves that shell is less sure.", "The remaining notes are on the crystal's structure and ground state.", "r²SCAN+rVV10 puts Cu's and Ag's filled d levels too high, so such a compound's gap is typically 0.6 to 1.1 eV too narrow, and can close."], "caution": "Some of these results are doubtful; see the notes after them.", "values": {"host_band_gap_eV": 1.52, "stable_charges": [1, 0], "further_charges_may_be_stable": true, "transition_levels": [{"charges": "+1/0", "above_valence_band_eV": 1.08, "below_conduction_band_eV": 0.44}], "formation_energy_with_fermi_level_at_valence_band_top_eV": {"+1": -0.44, "0": 0.64, "-1": 2.28}, "formation_energy_with_fermi_level_in_mid_gap_eV": 0.32, "growth_for_these_energies": {"favours_the_defect": "most", "chemical_potentials_from_elements_at_0_K_eV": {"W": -0.12, "Nb": -2.04}, "in_equilibrium_with": ["solid Cu₇Te₄ from OQMD", "solid Cu₅Te₄ from our own calculations", "solid WTe₂ from the Materials Project"]}, "unpaired_electrons": {"+1": 0, "0": 1}, "capture_of_a_carrier": {"charge_before": 0, "captures": "hole", "zero_phonon_line_eV": 1.08, "relaxation_energy_eV": 0.02, "mean_phonon_energy_meV": null, "huang_rhys_factor": null, "classical_barrier_to_nonradiative_capture_eV": null, "emission_peak_if_radiative_eV": 1.06, "emission_width_at_300_K_eV": 0.08}}, "structure": {"cell": {"a": 5.906}, "sites": [["Cu", "3c", 0, 0.5, 0.5], ["Nb", "1b", 0.5, 0.5, 0.5], ["Te", "4e", 0.2408, 0.2408, 0.2408]], "relaxed_in": "r²SCAN+rVV10", "starting_structure": "a calculated one from the Materials Project"}, "ground_state": {"method": "r²SCAN+rVV10", "program": "our DFT code", "energy_above_hull_meV_per_atom": 0, "magnetic_order": "none"}, "notes_on_the_results": {"notes": ["Aligned by the mean electrostatic potential, HSE06's valence-band top lies 0.34 eV below r²SCAN+rVV10's, and its conduction-band bottom 0.11 eV above r²SCAN+rVV10's, whose gap is 1.07 eV with the supercell's settings. These values leave out spin–orbit coupling, which narrows the ground state's gap by 0.08 eV. Unless it is said below, a deep level stays put while those edges move, so its depth changes by that edge's shift.", "No negative state was found to be stable in the gap (though the crossing (0/−1) lies only 0.13 eV inside the conduction band).", "At a charge of +1, it has 4 Te at 2.60 Å and 6 Cu at 2.94 Å, where Nb had 4 Te at 2.65 Å and 6 Cu at 2.95 Å. At a charge of 0, with one unpaired electron and 59% of the atoms' spin on one W, it has 4 Te at 2.62 Å and 6 Cu at 2.95 Å, where Nb had 4 Te at 2.65 Å and 6 Cu at 2.95 Å.", "At a charge of 0 the defect can capture a hole from the valence-band top, which frees 1.08 eV. The atoms then move, by 0.5 amu^½ Å in mass-weighted distance, and give 0.02 eV to phonons, so the emission peaks at 1.06 eV. They relax too little within the cell for the phonons' energy to be told from noise, but by a classical estimate the band is 0.08 eV wide at half its height at 300 K. As it came, that energy is 22 meV, for a Huang–Rhys factor of 0.9, which is only for information. The two states' parabolas cross 13.8 eV up, which is the classical barrier to capture without light. Any error in HSE06's gap passes into these energies. This isn't the light of a transition within W's own d or f shells, which wasn't calculated. With so little relaxation the barrier can't be told from noise either. In our tests in GaN, this method's emission peaks were 0.15 to 0.9 eV too low.", "Where W has a partly filled d or f shell, its levels are less sure, since r²SCAN misplaces such a shell. At a charge of −1 the extra electrons spread widely from each of the search's usual starting structures that settled in PBEsol, whose conduction band lies too low. So four distorted starting structures were relaxed again at a k-point where that band lies 0.18 eV higher. None gave a settled structure with those electrons localised in the gap. A DX centre isn't ruled out.", "With the Fermi level less than 0.44 eV above the valence-band top its energy is below zero, so it would form until it had pushed the Fermi level back.", "At a charge of −1, where it isn't stable, the last carriers may be the band's own, which only so small a cell holds near the defect. Only the nearest neighbours are listed, so longer bonds may be left out."]}, "run_times": {"this_property": ["Our DFT code, r²SCAN single point, 2 runs (8 atoms): 13 s (256 k-points) and 15 s (54 k-points) on 4 vCPUs.", "Our DFT code, r²SCAN single point with band energies, 3 runs (8 atoms): from 7 s (54 k-points, bands at 19 k-points) to 11 s (5×5×5 k-mesh, bands at 4 k-points) on 4 vCPUs (Intel Xeon), summing to 26 s.", "Our DFT code, HSE06 single point with band energies (8 atoms, 5×5×5 k-mesh, bands at 5 k-points): 77 s on 16 vCPUs (AMD EPYC).", "Our DFT code, r²SCAN DFPT Γ-point phonons, permittivity and Born charges with their ground state (8 atoms, 5×5×5 k-mesh, further k-points of its own for the field's response): 90 s on 16 vCPUs (AMD EPYC).", "pydefect, finite-size charge corrections, 16 runs: 2 to 3 s each on 4 vCPUs, summing to 43 s.", "Its runs, timed or not, include those on the perfect crystal, and any on an element, but not those behind its hull of competing phases."]}}